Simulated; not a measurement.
{"formula": "KGaH4", "space_group": "Pnma", "property": "point defect", "of": {"defect": "Sr on K's site"}, "method": {"name": "HSE06 supercell at one k-point, with the atoms held where r²SCAN left them after a search in PBEsol, and corrected for its size", "program": "VASP 6.6.1, with our DFT code for the band gap and the permittivities, and pydefect 0.10.1 for the correction"}, "notes": ["Charges from +1 to −3 were calculated, in a supercell of 96 atoms whose images lie 11.5 Å apart. There, at one mean-value k-point, away from Γ, VASP relaxed 20 defect structures with PBEsol, and then, with r²SCAN, the best at each charge that the defect held. A relaxation stops, often at its first step in the second functional, once it is predicted to gain under 4 meV more in the first or 8 meV in the second, and that gain is counted. One that runs out of steps may have up to 50 meV left. The size correction (after Kumagai and Oba) uses a static permittivity of 6.0 to 8.2 by axis.", "This Sr has its usual valence at a charge of +1, so at −1 and −3 the last electrons may be trapped on the host's atoms beside it. Only the nearest neighbours are listed, so longer bonds may be left out.", "The remaining notes are on the crystal's structure and ground state.", "The gap in r²SCAN is typically 20 to 30% too narrow, by our tests."], "caution": "Some of these results are doubtful; see the notes after them.", "structure": {"cell": {"a": 8.944, "b": 5.511, "c": 7.213}, "sites": [["K", "4c", 0.1793, 0.25, 0.1651], ["Ga", "4c", 0.0668, 0.25, 0.6905], ["H", "4c", 0.1998, 0.25, 0.546], ["H", "4c", 0.4078, 0.25, 0.904], ["H", "8d", 0.0835, 0.0175, 0.8198]], "relaxed_in": "r²SCAN", "starting_structure": "a measured one, of the deuterated compound, from the Crystallography Open Database"}, "values": {"host_band_gap_eV": 6.24, "stable_charges": [1, -1, -3], "transition_levels": [{"charges": "+1/-1", "above_valence_band_eV": 4.98, "below_conduction_band_eV": 1.26}, {"charges": "-1/-3", "above_valence_band_eV": 6.01, "below_conduction_band_eV": 0.23}]}, "ground_state": {"method": "r²SCAN", "program": "our DFT code", "energy_above_hull_meV_per_atom": 0, "magnetic_order": "none"}, "notes_on_the_results": {"notes": ["VASP then ran HSE06 on five of the defect's structures and on the perfect cell, with the atoms held. Those are the states that were stable in r²SCAN or might become so, and the hybrid hasn't tested any other charge. The valence-band top is the perfect cell's highest level, moved by r²SCAN's step from its k-point to the true top, and the gap of 6.2 eV is HSE06's by our DFT code.", "As the Fermi level rises through the gap, the defect's charge goes from +1 to −1, then −3. (+1/−1) lies 4.98 eV above the valence-band top and 1.26 eV below the conduction-band bottom. It takes more than one electron at once (negative U), and there the charge 0 lies 0.37 eV higher. (−1/−3) lies 6.01 eV above the valence-band top and 0.23 eV below the conduction-band bottom. It takes more than one electron at once (negative U), and there the charge −2 lies 0.41 eV higher.", "Counting from the valence-band top, the study from r²SCAN's energies, in the same gap, has (+1/−1) at 4.92 eV; (−1/−3) at 5.96 eV.", "At a charge of +1, it has 12 H at 2.53 to 3.26 Å, where K had 12 H at 2.75 to 3.34 Å. At a charge of −1, it has 10 H at 2.35 to 3.27 Å, where K had 12 H at 2.75 to 3.34 Å (of which 2 H are now 4.05 to 4.52 Å away), and lies 0.3 Å off the site, and 2 H atoms have moved 1.3 to 1.7 Å off their sites. At a charge of −3, it has 9 H at 2.36 to 3.02 Å, where K had 12 H at 2.75 to 3.34 Å (of which 3 H are now 3.74 to 4.09 Å away), and lies 0.7 Å off the site, and 4 H atoms have moved 1.1 to 1.4 Å off their sites.", "At a charge of −3 at least one starting structure didn't settle, or rearranged the whole cell, and is left out. That near the conduction-band bottom, and at so high a charge, (−1/−3) may not lie in the gap at all, given the error of the correction for the cell's size.", "In the study in r²SCAN, the last electron at a charge of −3 is bound hardly more deeply, if at all, than one that traps itself in the perfect crystal, which gains 0.67 eV with its self-interaction avoided. So it may belong or pass to the host, and that charge may not be stable. HSE06 often makes so wide a gap too narrow, by a few tenths of an eV or, in the widest, by over 2 eV, so levels may lie further from one edge or both than is given, and one just inside the true gap may be missed.", "The remaining notes are on the crystal's structure and ground state.", "An estimate puts this formula's other structure higher. It rests on a stored DFT result in ABINIT's r²SCAN, shifted by a fit to the scale of our DFT code's r²SCAN. Only the shift depends on a structure that a learned potential relaxed."], "on_the_method": {"known_error": "Twenty donors' levels were 0.13 eV from measured ones on average, but the eight deeper than 0.1 eV were 0.3 off and the worst 1.2."}}, "run_times": {"this_property": ["Our DFT code, r²SCAN single point (24 atoms, 36 k-points): 10 s on 4 vCPUs (AMD EPYC).", "Our DFT code, HSE06 single point with band energies (24 atoms, 16 k-points, bands at 5 k-points): 77 s on 16 vCPUs (AMD EPYC).", "Our DFT code, r²SCAN single point with band energies (24 atoms, 64 k-points, bands at 4 k-points): 13 s on 4 vCPUs (AMD EPYC).", "Our DFT code, r²SCAN DFPT Γ-point phonons, permittivity and Born charges with their ground state (24 atoms, 36 k-points, further k-points of its own for the field's response): 31 s on 16 vCPUs (AMD EPYC).", "pydefect, finite-size charge corrections, 25 runs: 2 to 3 s each on 4 vCPUs, summing to 59 s.", "Its runs, timed or not, include those on the perfect crystal, and the semilocal search for the defect's structures."]}}